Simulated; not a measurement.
{"formula": "La2GaTe", "space_group": "Cmcm", "property": "magnetic moments under pressure", "method": {"name": "r²SCAN+rVV10, from cells of slightly less and more volume with the shape and atoms relaxed, at 0 K", "program": "dft", "known_error": "In our tests of r²SCAN on three strongly magnetic metals, the net moment's fall with pressure was within 12% of the measured one in two of them, but three times too small in YFe₂, and in 29 crystals whose d ln m/d ln V was 1 or more, another meta-GGA found no magnetic order in half, and typically differed by a factor of two in the rest."}, "notes": ["The values leave out spin–orbit coupling."], "caution": "The crystal's structure or ground state is in some doubt; see the notes after the results.", "values": {"log_moment_slope_with_log_volume": -1.45, "hydrostatic_bulk_modulus_GPa": 56.6}, "structure": {"cell": {"a": 4.613, "b": 24.48, "c": 4.402}, "sites": [["La", "4c", 0, 0.0615, 0.25], ["La", "4c", 0, 0.3281, 0.25], ["Ga", "4c", 0, 0.4654, 0.25], ["Te", "4c", 0, 0.1935, 0.25]], "relaxed_in": "r²SCAN+rVV10", "starting_structure": "a calculated one from the Alexandria database"}, "ground_state": {"method": "r²SCAN+rVV10", "program": "dft", "energy_above_hull_meV_per_atom": 36, "magnetic_order": "antiferromagnetic"}, "notes_on_the_results": {"notes": ["With 2% less and more volume (steps of 0.02 in ln V), and the shape and atoms relaxed, in the same magnetic order, the pressure changes by +1.17 and −1.09 GPa, which is a bulk modulus of 56.6 GPa. Each 1% of volume changes a by 0.31%, b by 0.32% and c by 0.37%.", "The integral of the spin density's size, which is 0.18 μB per atom, changes by +3.21% when squeezed and by −2.60% when stretched, so d ln m/d ln V is −1.45.", "The remaining notes are on the crystal's structure and ground state.", "Only some starts reach its moments, and DFT often gives such a metal moments that the real one lacks, so this one's may not be real."]}, "run_times": {"this_property": ["r²SCAN+rVV10 relaxation in a fixed cell, 8 runs (16 atoms, 180 k-points, spin-polarised): from 52 s (2 steps) to 1.7 min (4 steps) on 16 vCPUs (AMD EPYC), summing to 10 min."]}}